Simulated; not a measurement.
{"formula": "Tl2Mn2TiSe4", "space_group": "C2/m", "property": "band gap", "method": {"name": "HSE06, without phonons or spin–orbit coupling, but for the values that name the coupling", "program": "dft", "known_error": "In our tests on 44 magnetic insulators of 3d metals, HSE06 missed the measured gap, mostly an edge of absorption, by 0.7 eV on average, and was usually too wide."}, "notes": ["Whether the gap is direct is judged in the zone of the magnetic cell, which is twice as large as the crystal's primitive cell and folds its bands.", "HSE06 can hold up moments and open a false gap in a compound that is really a metal, as many with one d electron or a mixed valence are.", "That is with the moments along c, and is only an estimate, since a magnet's band edges may be other states in the two methods.", "The remaining notes are on the crystal's structure and ground state.", "r²SCAN can choose the wrong magnetic order, or give one to a crystal that really has none."], "caution": "The crystal's structure or ground state is in some doubt; see the notes after the results.", "values": {"band_gap_eV": 1.27, "gap_type": "indirect", "least_direct_gap_eV": 1.37, "band_gap_with_spin_orbit_eV": 1.22}, "structure": {"cell": {"a": 14.635, "b": 3.968, "c": 7.868, "beta": 106.37}, "sites": [["Tl", "4i", 0.1278, 0, 0.5493], ["Mn", "4i", 0.3299, 0, 0.0261], ["Ti", "2a", 0, 0, 0], ["Se", "4i", 0.1972, 0, 0.1773], ["Se", "4i", 0.4905, 0, 0.2312]], "relaxed_in": "r²SCAN", "starting_structure": "a calculated one from the Alexandria database"}, "ground_state": {"method": "r²SCAN", "program": "dft", "energy_above_hull_meV_per_atom": 31, "band_gap_eV": 0.49, "band_gap_with_spin_orbit_eV": 0.45, "magnetic_order": "antiferromagnetic"}, "notes_on_the_results": {"notes": ["The gap with spin–orbit coupling is HSE06's, less the 0.05 eV that the coupling takes from the gap in r²SCAN on this structure.", "The coupling changes the ground state's gap by at most a third, and on average narrows its direct gaps by under a third of the least one, so the bands are taken not to be inverted by it.", "The remaining notes are on the crystal's structure and ground state.", "The ground state's band edges weren't searched for again with spin–orbit coupling, so its gap with that may be too wide."]}, "run_times": {"this_property": ["HSE06 single point with band energies (18 atoms, 24 k-points, bands at 3 k-points, spin-polarised): 75 s on 16 vCPUs (Intel Xeon)."]}}